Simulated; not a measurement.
{"formula": "Ra2MgNpO6", "space_group": "Fm-3m", "property": "refractive index and optical absorption", "method": {"name": "r²SCAN by independent particles, moved to HSE06's gap, without excitons, local fields, phonons or spin–orbit coupling", "program": "dft", "known_error": "We have no test on magnets, and in our tests on 54 other crystals with direct gaps over 1.2 eV, it missed the refractive index measured below the gap by 3% on average."}, "notes": ["In a magnet one shift for all transitions is crude, and those within an ion's own shell, which colour many such crystals, are missing. With Np, spin–orbit coupling could lower the edge by anything from almost nothing to about 1.2 eV, and no value from this spectrum is corrected for that. If p, d or f levels of Np form a band edge, spin–orbit coupling mixes them, which can brighten a weak or forbidden transition, though not one that parity forbids. r²SCAN misplaces the f levels of Np, so the transitions from or to them are unreliable.", "Spin–orbit coupling, which is left out, splits a partly filled f shell, and may change the gap and this spectrum markedly.", "The onsets share the error of HSE06's gap. We have no test on such magnets, and in our tests on four magnetic dioxides of actinides HSE06 missed the measured gap by 0.3 eV on average.", "The remaining notes are on the crystal's structure and ground state.", "Nearly all the compounds of Ra from which the hull is built are copies of like elements' compounds, so a missing competing phase is likelier than usual.", "A partly filled 5f shell has several states in r²SCAN, and a calculation can end in one that is up to 0.1 eV per atom above the lowest, with another gap and another ranking of the magnetic orders.", "The ground state's moments on neptunium are the spins alone, without the orbital moments that spin–orbit coupling brings. The real moments on neptunium, and their order, may be quite different, or they may vanish.", "r²SCAN puts the filled 5f levels of neptunium too high and the empty ones too low, so the real gap may be much wider than r²SCAN's, as it was by 1.5 to 2 eV in our tests of three dioxides.", "With spin–orbit coupling a gap in r²SCAN is usually too narrow, so it needn't be nearer the real one than the gap without.", "r²SCAN can choose the wrong magnetic order, or give one to a crystal that really has none."], "caution": "Some of these results are doubtful; see the notes after them.", "values": {"refractive_index_at_long_wavelengths": 2.03, "electronic_permittivity": 4.12, "refractive_index_at_589_nm": 2.08, "abbe_number": 31, "onset_of_direct_absorption_at_1_per_μm_eV": 4.53, "onset_above_band_gap_eV": 0.55, "onset_of_direct_absorption_at_10_per_μm_eV": 4.6, "direct_absorption_at_589_nm_per_μm": 0, "efficiency_of_an_ideal_solar_cell_0.5_μm_thick_by_direct_absorption_percent": 0.0}, "structure": {"cell": {"a": 8.472}, "sites": [["Ra", "8c", 0.25, 0.25, 0.25], ["Mg", "4a", 0, 0, 0], ["Np", "4b", 0.5, 0.5, 0.5], ["O", "24e", 0.2548, 0, 0]], "relaxed_in": "r²SCAN", "starting_structure": "a guess, made by putting other elements into another crystal's structure, with its cell estimated from like compounds, by learned potentials and a fit to DFT's volumes"}, "ground_state": {"method": "r²SCAN", "program": "dft", "energy_above_hull_meV_per_atom": 0, "magnetic_order": "antiferromagnetic"}, "notes_on_the_results": {"notes": ["Every transition is moved up by 1.67 eV, which makes the least direct gap 4.01 eV, as in HSE06. The band gap in HSE06 is 3.98 eV, and without phonons nothing is absorbed between the two.", "The transition across r²SCAN's least direct gap is forbidden or nearly so: its Kane energy 2|p|²/m is under 0.01 eV. The first transition at that point whose mean Kane energy is 1 eV or more lies 2.58 eV higher.", "Direct absorption that is under 1 per μm, but can still matter in a thick piece, begins at the least direct gap of 4.01 eV.", "The polarisations' onsets lie close together: their spread, from where one reaches 1 per μm to where all do, is 0.02 eV.", "Up to 11 eV, the mean ε₂, smoothed by 0.1 eV, has peaks of 2.9 at 5.2 eV, 4.8 at 6.8 eV, 3.8 at 8.1 eV and 2.4 at 8.8 eV.", "The order of its spins splits polarisations that the given structure makes alike, so the spread of the onsets is unsure, and the birefringence may owe something to that order."]}, "run_times": {"this_property": ["HSE06 single point with band energies, 2 runs (20 atoms, 18 k-points, bands at 4 k-points, spin-polarised): 6.5 to 11 min each on 32 vCPUs (Intel Xeon).", "PBEsol+U single point, 2 runs (20 atoms, 8 k-points, spin-polarised): 12 to 29 s each on 4 vCPUs (Intel Xeon).", "PBEsol+U search for the lowest filling of the orbitals (20 atoms, 8 k-points, spin-polarised, light settings): 27 s on 4 vCPUs (Intel Xeon).", "r²SCAN single point with independent-particle optics, 2 runs (20 atoms, 216 k-points, spin-polarised): 40 s (1 k-point for the optics, 74 empty bands) and 19 min (108 empty bands, k·p interpolation between the k-points) on 16 vCPUs (Intel Xeon).", "Together these used 14 vCPU-hours."]}}